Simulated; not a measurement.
{"formula": "Hf5Fe4Ag", "space_group": "P4/mmm", "property": "plasma frequency and Fermi velocity", "method": {"name": "r²SCAN", "program": "The DFT code and BoltzTraP2 26.3.1", "known_error": "In our tests on 28 metals, its plasma frequencies missed the measured ones by 13% in the median and were mostly too high, most of all in the magnets Fe and FeSn, at 1.7 and 2.6 times the measured."}, "notes": ["BoltzTraP2 interpolated the bands from 330 irreducible k-points. The sums over the Fermi surface are at 300 K, without spin–orbit coupling. The plasma frequency is Drude's, unscreened. All electrons are taken to have one mean free path λ, which isn't calculated. Correlations that make electrons heavier are left out.", "These are the figures of the magnetic order that is given, and can change much with that order.", "The remaining notes are on the crystal's structure and ground state.", "r²SCAN puts the magnetic metals Cr, Fe and Co too low in energy beside many of their compounds, so one that has been made can seem unstable, most of all where that element is among its competing phases.", "r²SCAN can give a metal moments that are too large, or that the real one lacks, and can choose the wrong order."], "caution": "The crystal's structure or ground state is in some doubt; see the notes after the results.", "structure": {"cell": {"a": 3.154, "c": 16.455}, "sites": [["Hf", "1a", 0, 0, 0], ["Hf", "2g", 0, 0, 0.1885], ["Hf", "2g", 0, 0, 0.3774], ["Fe", "2h", 0.5, 0.5, 0.0948], ["Fe", "2h", 0.5, 0.5, 0.2871], ["Ag", "1d", 0.5, 0.5, 0.5]], "relaxed_in": "r²SCAN", "starting_structure": "a calculated one from the Alexandria database"}, "values": {"plasma_frequency_eV": 3.42, "rms_fermi_velocity_1e5_m_per_s": 4.04, "resistivity_times_mean_free_path_1e-16_ohm_m2": 18.0, "lowest_plasma_frequency_eV": 1.9, "highest_plasma_frequency_eV": 3.97, "resistivity_times_mean_free_path_along_best_axis_1e-16_ohm_m2": 13.7, "resistivity_times_mean_free_path_along_worst_axis_1e-16_ohm_m2": 49.5}, "ground_state": {"method": "r²SCAN", "program": "dft", "energy_above_hull_meV_per_atom": 83, "magnetic_order": "antiferromagnetic", "kind_of_order_is_decided_in_this_method": false}, "notes_on_the_results": {"notes": ["The plasma frequency is 3.97 eV in the ab plane and 1.90 along c, with a root mean square of 3.42. On their own k-mesh, these sums have 0.45 states per eV and atom at the Fermi level.", "The resistivity times λ is 13.7 × 10⁻¹⁶ Ω m² in the ab plane and 49.5 along c, with a harmonic mean of 18.0.", "The remaining notes are on the crystal's structure and ground state.", "The magnetic order is undecided, since the lowest states are too close to rank with confidence."]}, "run_times": {"this_property": ["r²SCAN single point with band energies, 5 runs (10 atoms, 512 k-points, spin-polarised): from 48 s (bands at 63 k-points) to 1.8 min (bands at 320 k-points) on 16 vCPUs (AMD EPYC), summing to 6.3 min.", "BoltzTraP2, band interpolation and Boltzmann transport, 3 runs (10 atoms, 20 bands): from 6 s (63 irreducible k-points) to 7 s (330 irreducible k-points) on 4 vCPUs, summing to 20 s.", "Together these used 1.7 vCPU-hours."]}}